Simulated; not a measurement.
{"formula": "MgSe", "space_group": "R3m", "property": "Seebeck coefficient against doping and temperature", "of": {"carriers": "electrons"}, "method": {"name": "Boltzmann equation at a constant relaxation time, on HSE06's bands with spin–orbit coupling, as our own script fitted them to its levels and r²SCAN's", "program": "The DFT code and BoltzTraP2 26.3.1", "known_error": "In our only tests with gaps over 1 eV in r²SCAN, on three oxides and TiCoSb, whose gaps reach 2.2 eV, it fell short of all 14 measured coefficients, typically by a third. Our checks add no k-points between the lines that a note describes, so a value can occasionally be off by several times what they show, above all where many bands cross near an edge, as in a supercell."}, "notes": ["Each mass is that of one parabolic band with as many electrons and the same conductivity or Seebeck coefficient.", "The values without an axis are for grains of all orientations side by side.", "While one sign of carrier conducts, the coefficient depends on how the relaxation time changes with energy, and not on its length. The second set of values has scattering in proportion to the density of states, which in doped crystals missed measurements by more, nearly always falling short, and sometimes had the wrong sign.", "The highest power factor is sought among the dopings of 10¹⁷ to 10²¹ per cm³ that give the coefficient the carriers' own sign, and leave the Fermi level within 0.5 eV of the gap.", "Doping only moves the Fermi level in the static crystal's bands, which is crude at 10²¹ per cm³. Phonon drag and polarons are left out, and whether the crystal can be so doped or so heated isn't calculated.", "The remaining notes are on the crystal's structure and ground state.", "The gap in r²SCAN+rVV10 is typically 20 to 30% too narrow, by our tests."], "caution": "Some of these results are doubtful; see the notes after them.", "structure": {"cell": {"a": 4.202, "c": 30.66}, "sites": [["Mg", "3a", 0, 0, 0], ["Mg", "3a", 0, 0, 0.2218], ["Mg", "3a", 0, 0, 0.4443], ["Se", "3a", 0, 0, 0.0838], ["Se", "3a", 0, 0, 0.3058], ["Se", "3a", 0, 0, 0.5281]], "relaxed_in": "r²SCAN+rVV10", "starting_structure": "a calculated one from the Alexandria database"}, "values": {"net_doping_per_cm3": [1e+18, 1e+19, 1e+20, 1e+21], "seebeck_coefficient_microvolt_per_K": {"300 K": [-293, -120, -31, null], "600 K": [-383, -194, -61, null], "900 K": [-437, -244, -89, null]}, "seebeck_coefficient_with_scattering_by_density_of_states_microvolt_per_K": {"300 K": [-248, -86, -15, null], "600 K": [-334, -150, -32, null], "900 K": [-384, -194, -49, null]}, "seebeck_coefficient_by_axis_microvolt_per_K": {"a": {"300 K": [-293, -120, -31, null], "600 K": [-383, -194, -61, null], "900 K": [-437, -244, -89, null]}, "c": {"300 K": [-293, -120, -31, null], "600 K": [-383, -194, -61, null], "900 K": [-436, -244, -89, null]}}, "conductivity_over_relaxation_time_1e18_per_ohm_m_s": {"300 K": [0.13, 1.3, 11, null], "600 K": [0.13, 1.2, 11, null], "900 K": [0.12, 1.2, 11, null]}, "conductivity_over_relaxation_time_by_axis_1e18_per_ohm_m_s": {"a": {"300 K": [0.13, 1.3, 11, null], "600 K": [0.13, 1.2, 11, null], "900 K": [0.12, 1.2, 11, null]}, "c": {"300 K": [0.14, 1.3, 11, null], "600 K": [0.13, 1.3, 11, null], "900 K": [0.12, 1.2, 11, null]}}, "fermi_level_above_the_conduction_band_bottom_eV": {"300 K": [-0.02, 0.07, 0.34, null], "600 K": [-0.1, 0.04, 0.33, null], "900 K": [-0.2, 0.0, 0.32, null]}, "conductivity_mass_in_electron_masses": {"300 K": [0.21, 0.22, 0.25, null], "600 K": [0.22, 0.23, 0.26, null], "900 K": [0.23, 0.23, 0.26, null]}, "seebeck_mass_in_electron_masses": {"300 K": [0.21, 0.21, 0.22, null], "600 K": [0.21, 0.21, 0.22, null], "900 K": [0.21, 0.22, 0.23, null]}, "highest_power_factor_over_relaxation_time_1e10_W_per_m_K2_s": {"300 K": 1.9, "600 K": 5.2, "900 K": 9.2}, "doping_at_that_power_factor_per_cm3": {"300 K": 8e+18, "600 K": 2e+19, "900 K": 4e+19}, "seebeck_coefficient_at_that_power_factor_microvolt_per_K": {"300 K": -132, "600 K": -132, "900 K": -137}, "gap_of_these_bands_eV": 3.55}, "ground_state": {"method": "r²SCAN+rVV10", "program": "dft", "energy_above_hull_meV_per_atom": 20, "magnetic_order": "none"}, "notes_on_the_results": {"notes": ["The bands are r²SCAN's, corrected by a fit to HSE06's own levels at 38 k-points. Near the edges the fit misses a point that is left out of it by about 1 meV, on average.", "The bands have a gap of 3.55 eV, against a gap of 3.28 eV in r²SCAN with spin–orbit coupling.", "Within 0.3 eV of their bottom, the conduction bands have minima at Γ (one valley).", "The sums count the calculated bands' states within 1.2 eV of the band edges, with BoltzTraP2's limit on the Fermi function's argument (fd._FD_XMAX) set to 60. For the second set, our script finds the mean squared velocity at each energy in bins of 0.005 meV, on up to eight randomly shifted k-meshes.", "BoltzTraP2 interpolated the bands from 474 k-points that symmetry leaves distinct, and misses further points near the edges by about 1 meV. The crystal's lattice planes lie up to 10.2 Å apart, so each k-point near a band edge was put on a line of 16 across the zone, at right angles to those planes. As a check, the sums were repeated with lines of half as many, and with a Fourier series that is smoother from one line to the next, each time with other random shifts. That changes the given tables of Seebeck coefficients and conductivities by 2% or less, with a coefficient's size taken as at least 86 μV/K and at most 500.", "A null Seebeck coefficient at one doping is where the Fermi level would lie over 0.5 eV beyond the gap, which wasn't calculated.", "The remaining notes are on the crystal's structure and ground state.", "The crystal lies 20 meV per atom above another structure of this formula, a measured one (COD 9008673) in space group Fm-3m."]}, "run_times": {"this_property": ["r²SCAN single point, 2 runs (6 atoms): 6 s (100 k-points) and 9 s (338 k-points) on 4 vCPUs (AMD EPYC).", "r²SCAN single point with band energies, 2 runs (6 atoms, 100 k-points): 5 s (bands at 3 k-points) and 9 s (bands at 59 k-points) on 4 vCPUs (AMD EPYC).", "r²SCAN+SOC single point with band energies, 2 runs (6 atoms, 100 k-points): 13 s (bands at 42 k-points) and 13 s (bands at 45 k-points) on 16 vCPUs (AMD EPYC).", "r²SCAN+SOC single point with band energies, 2 runs (6 atoms, 100 k-points): 15 s (bands at 12 k-points) and 16 s (bands at 8 k-points) on 4 vCPUs (AMD EPYC).", "Gaussian-process model of a hybrid's correction to the bands, 3 runs: 1 to 2 s each on 4 vCPUs (AMD EPYC), summing to 5 s.", "HSE06+SOC single point with band energies, 2 runs (6 atoms, 49 k-points, light settings): 1.9 min (bands at 12 k-points) and 2.3 min (bands at 18 k-points) on 16 vCPUs (AMD EPYC).", "r²SCAN+SOC single point with band energies, 3 runs (6 atoms, 100 k-points, bands at 135 k-points): 50 to 54 s each on 16 vCPUs (Intel Xeon), summing to 2.6 min.", "BoltzTraP2, band interpolation and Boltzmann transport, 3 runs (6 atoms, 18 bands): from 39 s to 49 s (both of those: 474 irreducible k-points) on 4 vCPUs (Intel Xeon), summing to 2.2 min.", "BoltzTraP2, band interpolation and search for valleys (6 atoms, 18 bands, 75 irreducible k-points): 7 s on 4 vCPUs (Intel Xeon).", "Together these used 2.2 vCPU-hours."]}}